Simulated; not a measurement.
{"formula": "MnCoZn2", "space_group": "I4/mmm", "property": "magnetic ground state among collinear orders", "method": {"name": "r²SCAN", "program": "dft", "known_error": "On metals of V to Ni other than oxides and halides in our tests, it told rightly whether a magnet has a net moment or is an antiferromagnet in 82 of 96, made strong magnets' net moments 14% too large on average, and gave moments to 13 of 22 that have no magnetic order. Its competing phases and elements may have used any of our builds. Put on one zero, their energies agreed within 0.13 meV per atom in nine of ten, but about one magnetic run in fifty ended in another state."}, "notes": ["The moments are spins alone, and a site's is that within a sphere whose radius is about 0.4 of its atom's shortest bond.", "A label such as Zn2 counts that element's sites, in the structure's order.", "r²SCAN puts the magnetic metals Cr, Fe and Co too low in energy beside many of their compounds, so one that has been made can seem unstable, most of all where that element is among its competing phases.", "Plain r²SCAN's moments in the antiferromagnetic metals that we tested were about right where the measured ones are large, but 1 to 2 μB too high where those are about 2 μB or less. Plain r²SCAN also gives moments, small or large, to many metals that have no magnetic order."], "caution": "Some of these results are doubtful; see the notes after them.", "structure": {"cell": {"a": 4.198, "c": 11.633}, "sites": [["Mn", "4e", 0, 0, 0.1346], ["Co", "4d", 0, 0.5, 0.25], ["Zn", "4c", 0, 0.5, 0], ["Zn", "4e", 0, 0, 0.364]], "relaxed_in": "r²SCAN", "starting_structure": "a calculated one from the Alexandria database"}, "values": {"magnetic_order": "antiferromagnetic", "kind_of_order_is_decided_in_this_method": true, "net_moment_μB_per_formula_unit": 0.0, "site_moments_μB": {"Mn": [3.38, -3.38], "Co": [1.56, -1.56], "Zn2": [0.05, -0.05]}, "list_of_orders": [{"order": "the ground state's order (spins opposed in none of the Co–Mn pairs at 2.49 Å and all of the Mn–Mn pairs at 3.13 Å)", "energy_meV_per_magnetic_atom": -54}, {"order": "parallel spins", "energy_meV_per_magnetic_atom": 0}, {"order": "spins opposed in half of the Co–Mn pairs at 2.49 Å and all of the Mn–Mn pairs at 3.13 Å", "energy_meV_per_magnetic_atom": 148}, {"order": "Co opposed to Mn (spins opposed in all of the Co–Mn pairs at 2.49 Å and none of the Mn–Mn pairs at 3.13 Å)", "energy_meV_per_magnetic_atom": 287}]}, "ground_state": {"method": "r²SCAN", "program": "dft", "energy_above_hull_meV_per_atom": 10}, "notes_on_the_results": {"notes": ["By their coarse meshes of k-points, the list's energies can be several meV off.", "The crystal lies 10 meV per atom above another structure of this formula, one from Alexandria in space group I4/mmm too but with its atoms arranged differently.", "Spins are parallel out to 2.97 Å, and opposed in all of the Mn–Mn pairs at 3.13 Å and in none at 4.00 Å. The spins form (001) layers 1.3 to 3.1 Å apart, three up and three down.", "This is the lowest state found from 27 collinear starts. The list's distances and energies, per Mn or Co atom, are from rougher runs with fewer k-points, on one structure close to the final one. With the two compared states relaxed and with the full k-points, this state lies 49 meV per Mn or Co atom below parallel spins. The list leaves out further states, from +159 up."]}}